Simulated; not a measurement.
{"title": "A matched pair for the selective deposition of HfO₂: HfCp₂Me₂, with no inhibitor, on W(110) and on Si₃N₄", "precursor": "HfCp₂Me₂ [bis(cyclopentadienyl)dimethylhafnium]", "series": ["Selective deposition: each precursor, with no inhibitor, on two surfaces. The first is bare W(110), and the second is amorphous Si₃N₄ with 4.3 NH₂ and 4.3 NH per nm²"], "method": "Plane-wave PAW DFT, on periodic slabs. Learned potentials quenched any glass and proposed the poses and paths, and r²SCAN+rVV10 refined the lowest, so it gives the structures, bond lengths and charges. The other functionals' energies are single points on those structures, with hybrids only where the slab has a gap. A lower pose or path may exist, and only a few sorts of first reaction were searched.", "known_errors": "Such calculations failed our test of whether they predict a measured selectivity. A kinetic rule, which we fixed beforehand, turned their energies into a call of growth on one surface, on the other, or with no selectivity. It was right for 22 of 50 published cases (44%), where always saying “no selectivity” is right for 25. Of the 25 selective cases it got 6 and had 3 backwards, and it called 9 of the other 25 selective. Where all the functionals agreed it was right for 19 of 38. On 24 further cases it got 11, as does that same guess. This tests the slabs, the energies and that rule together, and says nothing of any one energy's accuracy. The simpler comparisons of rates that are given here weren't tested themselves, and neither they nor the methods' agreement should be read as a forecast of whether or where a film grows. Each surface is one small, ideal patch, which is taken to stay as it is. A rate is that of the most reactive site that was found, however scarce, so a face with few such sites can seem as reactive as one with many. Steps, grain boundaries, dirt, later reactions, the precursor's decomposition in the gas and the growth of nuclei are left out, so a ratio of first steps' rates isn't a film's selectivity. This method's transition states missed our check against measurements: r²SCAN+rVV10 put 18 of 19, mostly of small molecules on silicon and metals, lower against the gas than experiments do, and was off by 0.38 eV on average (76% of their mean size, or 3.7 decades in a rate at 250 °C), and rev-vdW-DF2 by 0.30 eV (59%). A second check judged r²SCAN+rVV10's mean errors by pass marks that we fixed beforehand. Its measurements are mostly of small molecules, and its desorptions mostly of weakly bound ones, near 200 K. The 55 free-energy barriers to desorption from metals were 22% off, mostly too high, which passes, but is no better than guessing one value for all (rev-vdW-DF2 was 30% off, mostly too low, and misses). Without Au and Ag r²SCAN+rVV10's error is 32%, which would miss. The 31 on bare oxides and graphite were 18% off, which passes (rev-vdW-DF2 was 29% off, and misses). The 20 prefactors of desorption were 1.5 decades off, mostly too high, which only just passes, but is no better than guessing one value for all. The 16 free-energy barriers to a first reaction on metals were 26% off, mostly too low, which misses (rev-vdW-DF2 was 26% off, mostly too low, and misses). The 14 free-energy barriers to a layer's decomposition on metals were 51% off, mostly too high, which misses, and is no better than guessing one value for all (rev-vdW-DF2 was 50% off, and misses). The worst was four times too high, in a perfect layer that left its fragments no free site, and 3 more layers gave no value. The 10 chances that a precursor reacts at a collision were 4.2 decades off, too high in 8, which misses, and is no better than guessing one value for all (rev-vdW-DF2 was 4.0 decades off, too high in 8, and misses). About half of those references are our estimates from the dose that saturates a face, whereas the calculation is for its best site. The 12 chances that H₂ or CH₄ reacts at a collision with a metal were 1.6 decades off, too high in 12, which passes (rev-vdW-DF2 was 1.0 decades off, too high in 10, and passes). The 43 full layers' densities were 27% off, which misses. On metals the outcome was right for 42 of 43 molecules that react on heating, and 18 of 27 that leave whole, which misses. Another 5 of its slowest cases hadn't ended. No rate was checked for a precursor of Mo, Ru or Hf, on a native oxide, or for any precursor on a layer. The Si₃N₄ slab isn't in its lowest form. The values here count from the slab as it was prepared, unless they say otherwise.", "definitions": "Energies are electronic ones, in eV, with no zero-point term. A binding energy, a top and a reaction energy count from the surface and the molecule apart, and are negative where they lie lower. A reaction's top is its highest saddle, or what stands in for one, and its products may lie higher still. Its barrier is that top above the whole molecule's bound state, as it's given. No barrier was searched between that state and the gas or a path's start, so the desorption barrier is taken as the binding's size. A reaction's values are those of the site where its path was followed, and its product may lie lower at another. A table of the fastest reaction's rates takes each method's own fastest at each temperature. A star marks what is bound to the surface, and ·H a molecule or ligand that has taken up a hydrogen.", "rates": {"about": "Rates are by transition-state theory, from each named method's energies on r²SCAN+rVV10's structures, with a value for each temperature. The spread is the range of the methods' logarithms. rev-vdW-DF2 and optB88-vdW are close kin, so their agreement shows little. Gases are ideal, with their translation, rigid rotation, symmetry number and spin. Calculated vibrations are r²SCAN+rVV10's harmonic ones, of the whole molecule and of the surface's light atoms that it engages. A small imaginary one counts as real, and any under 50 cm⁻¹ is raised to that. Estimated vibrations come from a rule of ours, which turns a gas's rigid motions into soft vibrations and is fitted to calculated ones, so their prefactors are only typical ones. On 919 calculated states, most of them outside that fit, it misses the free energy's thermal part by 12% on average (about 13-fold in a rate at 280 °C), and by far more with bulky ligands, so it's shifted to match a like calculated state where there is one. Every site is taken to cover 0.2 nm², to match the calculated one, to ignore its neighbours and to trap each molecule that strikes it while it's empty. Desorption follows from that by detailed balance. “At once” marks a constant over kT/h, about 10¹³ s⁻¹, where this theory fails and no spread is given. A reaction's rate is how fast an unreacted site is converted for good, if that were its only reaction. A product can fall back until its by-product leaves, or until a further step uses it up, which is assumed to take a second. Only the time that a site spends unreacted is counted, so a rate can exceed that step's. An H atom that splits off an arriving molecule on a metal is assumed not to return. The rate includes the wait for a molecule, so it can't exceed the collisions, and methods that all reach that limit may still differ on the barrier. Tunnelling, other conformers and a weakly bound molecule's free gliding are left out, so the spread isn't the whole error. These are single steps on an ideal face, and not rates of growth.", "celsius": [150, 250, 350], "pressures_Pa": {"precursor": 10}}, "surfaces": {"W(110)": {"is": "bare W(110)", "work_function_eV": {"r²SCAN+rVV10": 4.99}}, "Si₃N₄": {"is": "amorphous Si₃N₄ with 4.3 NH₂ and 4.3 NH per nm²", "note": "This is one patch of 1.2 nm² of one glass, whose sites differ from each other and from other patches'. Its top has tetrahedra that share an edge, which may be unusually reactive.", "slab's_band_edges_from_the_vacuum_eV": {"r²SCAN+rVV10": {"highest_filled": -4.53, "lowest_empty": -0.76}, "HSE06-D3(BJ)": {"highest_filled": -5.15, "lowest_empty": -0.75}}}}, "precursor_on_the_clean_surfaces": {"Si₃N₄": {"cell": "1.16 nm², 105 atoms before the gas, 1×1 k-points and 510 eV", "whole_molecule": {"held_by": "no bond or hydrogen bond, going by distances", "shortest_distances_Å": {"its C to the face's H": 2.35}, "bader_charge_of_the_bound_molecule_e": 0.0, "binding_energy_eV": {"r²SCAN+rVV10": -0.86, "rev-vdW-DF2": -0.73, "optB88-vdW": -0.98, "HSE06-D3(BJ)": -0.98, "ωB97M-V": -0.98, "spread": "0.25 eV (29%)"}, "vibrations": "calculated", "desorption": {"log10_prefactor_per_second_at_250_C": 17.7, "log10_rate_constant_per_second": {"r²SCAN+rVV10": [8.7, 10.4, 11.6], "rev-vdW-DF2": [10.3, 11.7, 12.7], "optB88-vdW": [7.3, 9.3, 10.6], "HSE06-D3(BJ)": [7.3, 9.3, 10.6], "ωB97M-V": [7.4, 9.4, 10.7], "spread": [3.0, 2.1]}}}, "fastest_reaction_by_r²SCAN+rVV10_at_250_C": {"equation": "N–H* + HfCp₂Me₂ → N–Hf(C₅H₅)₂Me* + CH₄", "sort": "exchange of its Me with the face's N–H", "lengths_at_its_top_Å": {"N–H, parting": 1.29, "Hf–C, parting": 2.62, "H–C, forming": 1.43, "Hf–N, forming": 2.3}, "reaction_energy_with_the_by_product_in_the_gas_eV": {"r²SCAN+rVV10": -1.81, "rev-vdW-DF2": -1.7, "optB88-vdW": -1.92, "HSE06-D3(BJ)": -1.97, "ωB97M-V": -1.87, "spread": "0.27 eV (15%)"}, "desorption_barrier_of_the_by_product_eV": {"r²SCAN+rVV10": 0.2, "rev-vdW-DF2": 0.18, "optB88-vdW": 0.26, "HSE06-D3(BJ)": 0.21, "ωB97M-V": 0.22, "spread": "0.08 eV (40%)"}, "vibrations": "calculated", "log10_prefactor_per_second_at_250_C": 10.8}, "other_reactions": [{"equation": "N–H* + HfCp₂Me₂ → N–Hf(C₅H₅)Me₂* + CpH", "doubts": ["Its top is the highest structure on the lowest way through all that DFT's search calculated, and may be no true saddle."], "r²SCAN+rVV10": {"reaction_energy_with_the_by_product_in_the_gas_eV": 0.52, "the_same_with_the_product_settled_to_a_lower_form_which_the_rates_do_not_use_eV": 0.32}}]}}, "comparison": {"about": "These are calculated steps on ideal slabs, and no forecast of whether or where a film grows, even where the methods agree. A rule that we built on such steps called 22 of 50 published cases of selective deposition rightly (44%), where always saying “no selectivity” gets 25. What follows comes from the same states as the rates above. The precursor's uptake is how often an empty site gains it for at least a second. Where the bound molecule stays that long, every collision is assumed to count, less any that a calculated saddle before that state turns back. Otherwise it's the collisions times the chance of its likeliest reaction that leaves its central atom there. It has a range where a product can fall back or carry that atom off, or where the whole molecule, if it ignored its neighbours, would fill most sites but leaves within a second, as the further step that uses that state up takes a second or no time. Where r²SCAN+rVV10 has a by-product leave within that second, its calculated exit is the further step, and gives no range.", "log10_of_the_precursor's_uptake_on_W(110)_over_that_on_Si₃N₄": {"r²SCAN+rVV10": [8.1, 7.9, 7.7], "rev-vdW-DF2": [9.5, 9.0, 8.7], "optB88-vdW": [7.0, 7.0, 7.0], "spread": [2.5, 2.0, 1.7]}, "at_250_C": "By r²SCAN+rVV10, on W(110) the precursor binds by 4.4 eV and stays, and is assumed to be taken up at every collision, which is an upper limit, as any barrier on its way in is left out. On W(110) its bound state already has a bond far longer than in the gas, and so is partly reacted. On Si₃N₄ the precursor is taken up by reacting (N–H* + HfCp₂Me₂ → N–Hf(C₅H₅)₂Me* + CH₄), at about 10^-4 s⁻¹. Its calculated uptake is at least tenfold faster on W(110) by all 3 methods."}, "run_times": {"about": "Measured hours of all the calculations that this pair draws on, most of which other records share. A card is a GPU.", "programs": ["dft", "dft", "PET-MAD-S 1.6.0", "simple-dftd3 1.7"], "r²SCAN+rVV10": {"core_hours": 555.03, "card_hours": 0.45}, "rev-vdW-DF2": {"core_hours": 20.73}, "optB88-vdW": {"core_hours": 21.84}, "HSE06-D3(BJ)": {"core_hours": 0.24, "card_hours": 0.07}, "ωB97M-V": {"core_hours": 0.63, "card_hours": 0.15}, "searches, and other runs": {"core_hours": 145.7, "card_hours": 0.09}}}